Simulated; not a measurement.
{"formula": "MgHfAu6", "space_group": "C2/m", "property": "orbital make-up of the electronic states", "method": {"name": "r²SCAN, with Löwdin's projections of the states", "program": "our DFT code", "known_error": "In our tests on 61 crystals, our DFT code and VASP agreed within 0.05 eV on a centre and 1 point on a share nine times in ten, but another choice of orbitals often changes a share by 10 to 60% of itself, and typically moves a centre by 0.1 eV, or by 0.3 for an early metal's d and 0.7 for a metal's p."}, "notes": ["Our DFT code projects the states on free atoms' orbitals, made orthogonal by Löwdin's method, and our own script averages over energy, so counts and shares are approximate.", "A shell's centre is the mean energy of the middle 80% of its filled states, over all its element's atoms, and its marks are the means around their 10% and 90% points. Its count includes its share of the bonds, so a formally empty shell has one too.", "Energies are from the Fermi level, and states are counted down to −12 eV, or −17 for Hf 5d. A shell may have gaps between its marks, so its centre is a mean and needn't be a level. Weight in a distant band can pull a mark far out, and the centre too.", "Densities of states are of both spins, and are converged to about 5%, except beside narrow peaks and in dips. Those at the Fermi level are averaged over about 0.1 eV, so beside a steep edge they take in its tail.", "These states are calculated without spin–orbit coupling, which would split Au 5d and Hf 5d."], "caution": "Some of these results are doubtful; see the notes after them.", "values": {"filled_shells": {"Hf 5d": {"electrons_per_atom": 3.2, "centre_eV": -3.38, "lower_mark_eV": -7.0, "upper_mark_eV": -0.4}, "Au 5d": {"electrons_per_atom": 9.7, "centre_eV": -4.96, "lower_mark_eV": -6.7, "upper_mark_eV": -3.1}}, "states_at_the_fermi_level_per_eV_per_atom": 0.32, "mean_states_per_eV_per_atom_in_ranges_from_the_fermi_level": {"−1.5 to 0 eV": 0.34, "−0.3 to 0 eV": 0.32, "0 to 0.3 eV": 0.28, "0 to 1.5 eV": 0.33}, "shares_at_the_fermi_level_percent": {"Hf 5d": 32, "Au 5d": 18, "the rest": 50}, "states_at_the_fermi_level_per_eV_per_atom_of_its_element": {"Hf 5d": 0.83, "Au 5d": 0.075}}, "structure": {"cell": {"a": 9.188, "b": 4.159, "c": 8.293, "beta": 116.9}, "sites": [["Mg", "2a", 0, 0, 0], ["Hf", "2c", 0, 0, 0.5], ["Au", "4i", 0.2493, 0, 0.8742], ["Au", "4i", 0.2505, 0, 0.3762], ["Au", "4i", 0.4983, 0, 0.2492]], "relaxed_in": "r²SCAN", "starting_structure": "a calculated one from the Alexandria database"}, "ground_state": {"method": "r²SCAN", "program": "our DFT code", "energy_above_hull_meV_per_atom": 26, "magnetic_order": "none"}, "notes_on_the_results": {"notes": ["Within 1.5 eV of the Fermi level the density of states, per eV and atom and averaged over about 0.1 eV, is highest (0.53) at the upper end of that range. Within 1.5 eV of the Fermi level it is lowest (0.24) at the lower end of that range.", "The rest of the states lies in shells that aren't named, such as most elements' outer s, or in no orbital, as between the atoms. At the Fermi level it is so large that the named shells are a poor description. Most metals' empty p shells aren't projected on, so their neighbours' counts and shares take in part of that weight."]}, "run_times": {"this_property": ["Our DFT code, r²SCAN single point with density of states (8 atoms, 10×10×10 k-mesh, 18×18×18 k-mesh for the density of states): 1.8 min on 16 vCPUs (AMD EPYC)."]}}